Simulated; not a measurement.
{"material": "amorphous Si₆₂Mg₃₈ oxide", "family": "silicate glasses and oxynitrides", "design": {"base": "Si", "second": "Mg", "second_percent": 38, "third": null, "third_percent": 0, "fourth": null, "fourth_percent": 0, "nitrogen": 0}, "nominal_atomic_percent": {"Mg": 14.5, "O": 61.83, "Si": 23.66}, "method": "One cell of this glass, which learned potentials quenched from the melt and DFT then relaxed. One cell's values scatter about the glass's. Springs kept the hot anions from pairing. So fast a quench leaves more disorder than a real glass has, and the composition may really crystallise or unmix. VASP then calculated the cells in r²SCAN+rVV10 at one k-point, without spin. A cell counts as relaxed if no force is over 0.15 eV/Å. A learned potential proposes how the ions follow a strain or a field, and directions in which it slides are pinned. That can leave one cell's modulus a fifth too high. The moduli are Voigt's averages, an upper bound. Neighbours are counted within 1.32 times the cation's usual distance to its three nearest anions, and their means are over the cations. The mean bond length averages each kind of bond's median. The formation energy is from the elements' crystals and molecules, whose runs had their own cutoff and k-meshes, with no correction. The electrons' responses are plain r²SCAN's. The spectrum is of independent electrons on a finer mesh, with the empty bands raised by HSE06's shift. Tauc's line is fitted where α is 30,000 to 200,000 per cm, and no gap is given where it ends well below the cells' lowest transitions. The index is at 633 nm, from ε∞ in a finite field, with that spectrum's dispersion.", "check_against_measurements": {"summary": "Against measurements on dense films and bulk glasses of oxides and oxynitrides, this method's mean error, and its root-mean-square error in a change, were: density 1% low and 5% (45 cases); Young's modulus 18% low and 21% (29 cases); index 1% high and 3% (34 cases); dielectric constant κ 3% low and 37% (76 cases); Tauc gap 13% low and 23% (31 cases, and 1 with no value). Over amorphous materials of all sorts, they were 1% high and 2% for 50 bond lengths, and 1% high and 13% for 53 coordination numbers. No formation energy or thermal conductivity was compared.", "properties": {"density": {"bar": "met", "least_change_taken_as_resolved": "12%"}, "Young's modulus": {"bar": "missed, with an error in a change of 21% (23% among films), against a bar of 11% and 64% for predicting no change", "least_change_taken_as_resolved": "26%"}, "refractive index": {"bar": "missed, with an error in a change of 4.1% among films, against a bar of 3.5% and 19% for predicting no change", "least_change_taken_as_resolved": "7%"}, "dielectric constant κ": {"bar": "missed, with an error in a change of 37% (45% among films), against a bar of 15% and 90% for predicting no change", "least_change_taken_as_resolved": "45%"}, "Tauc gap": {"bar": "missed, with an error in a change of 23%, against a bar of 9% and 39% for predicting no change", "least_change_taken_as_resolved": "26%"}, "mean bond length": {"bar": "missed, with an error in a change of 2.7% among films, against a bar of 2% and 22% for predicting no change", "least_change_taken_as_resolved": "4%"}, "mean coordination number": {"bar": "missed, with an error in a change of 13% (15% among films), against a bar of 10% and 69% for predicting no change", "least_change_taken_as_resolved": "17%"}}}, "atoms_in_the_cell": {"Mg": 14, "O": 62, "Si": 24}, "density_g_per_cm3": 2.641, "youngs_modulus_gpa": 89.878, "mean_coordination": 4.342, "mean_bond_length_angstrom": 1.796, "formation_energy_ev_per_atom": -2.967, "bulk_modulus_gpa": 61.825, "shear_modulus_gpa": 35.731, "failures": [], "structure_from_the_learned_potential": {"cubic_cell_side_angstrom": 10.844, "positions_angstrom": {"Mg": [[6.1, 0.367, 6.225], [7.663, 9.503, 9.072], [2.417, 5.532, 8.252], [8.019, 5.828, 2.845], [0.445, 0.468, 4.931], [8.951, 2.165, 5.785], [4.168, 1.223, 3.921], [8.14, 0.229, 0.554], [5.408, 5.303, 0.244], [8.911, 7.526, 5.177], [7.561, 2.475, 2.647], [9.197, 7.859, 0.265], [4.84, 1.827, 1.062], [3.463, 2.787, 6.732]], "O": [[2.579, 0.672, 5.079], [1.351, 9.638, 6.257], [1.82, 7.248, 7.516], [0.675, 5.229, 9.354], [10.173, 8.041, 6.503], [8.854, 3.949, 2.022], [9.835, 5.841, 0.455], [9.674, 9.767, 0.758], [6.875, 2.463, 8.988], [9.104, 5.295, 8.306], [2.339, 0.925, 7.708], [4.061, 4.281, 7.843], [5.052, 2.066, 5.747], [5.424, 7.333, 0.331], [7.775, 7.362, 1.513], [6.435, 5.687, 8.719], [9.928, 3.502, 10.231], [9.315, 2.733, 7.943], [5.136, 6.265, 6.513], [5.291, 2.59, 2.799], [6.251, 10.111, 7.907], [8.5, 0.441, 9.378], [0.432, 7.7, 10.431], [4.007, 10.006, 6.827], [2.299, 3.68, 5.595], [1.229, 7.259, 4.913], [5.797, 8.398, 5.22], [1.705, 5.823, 0.874], [10.75, 4.974, 5.432], [6.937, 9.512, 0.158], [0.639, 3.784, 7.584], [3.665, 4.719, 2.287], [7.568, 7.151, 6.894], [3.785, 5.958, 9.815], [3.208, 1.188, 1.948], [5.184, 4.38, 4.548], [5.708, 10.77, 4.297], [9.32, 0.355, 5.103], [4.693, 8.239, 8.769], [6.49, 4.055, 6.752], [9.798, 6.61, 3.641], [1.482, 10.051, 9.61], [7.262, 6.404, 4.555], [6.934, 1.841, 0.722], [3.058, 8.329, 10.778], [7.659, 1.217, 6.897], [1.237, 5.181, 3.275], [7.541, 4.375, 10.709], [1.624, 3.285, 1.46], [7.462, 2.871, 4.604], [4.046, 10.764, 9.36], [1.333, 9.371, 1.378], [5.787, 8.83, 2.493], [7.952, 9.235, 4.032], [8.303, 0.615, 2.571], [2.275, 1.608, 10.378], [5.113, 3.387, 10.736], [8.266, 7.63, 9.35], [0.506, 0.97, 1.464], [6.19, 5.027, 2.138], [0.02, 2.333, 5.397], [10.491, 10.108, 3.269]], "Si": [[6.359, 6.96, 5.74], [5.448, 5.033, 7.548], [0.914, 7.941, 6.402], [9.076, 4.335, 0.492], [5.076, 4.222, 2.948], [2.072, 4.73, 2.019], [1.907, 1.731, 1.154], [8.142, 1.646, 8.354], [7.922, 6.409, 8.345], [4.19, 7.453, 10.079], [10.201, 4.065, 8.628], [6.523, 8.289, 1.135], [0.756, 3.664, 5.928], [8.925, 10.546, 3.731], [0.325, 6.057, 4.279], [6.111, 3.3, 5.374], [6.266, 9.307, 3.959], [4.759, 9.751, 8.268], [0.515, 6.068, 10.682], [2.493, 0.442, 9.295], [6.65, 3.008, 10.457], [0.033, 10.27, 1.684], [2.583, 10.657, 6.431], [1.567, 8.855, 10.716]]}}, "structure_relaxed_by_dft": {"cubic_cell_side_angstrom": 10.805, "positions_angstrom": {"Mg": [[6.086, 0.356, 6.18], [7.666, 9.482, 9.024], [2.411, 5.496, 8.229], [8.009, 5.81, 2.828], [0.433, 0.456, 4.901], [8.916, 2.164, 5.758], [4.126, 1.201, 3.897], [8.092, 0.24, 0.541], [5.136, 5.26, 0.412], [8.871, 7.475, 5.175], [7.545, 2.481, 2.631], [9.168, 7.828, 0.258], [4.848, 1.788, 1.058], [3.458, 2.759, 6.757]], "O": [[2.545, 0.622, 5.011], [1.317, 9.6, 6.272], [1.83, 7.232, 7.536], [0.686, 5.207, 9.321], [10.126, 7.972, 6.513], [8.865, 3.922, 2.031], [9.81, 5.824, 0.456], [9.626, 9.739, 0.737], [6.833, 2.482, 8.961], [9.095, 5.283, 8.271], [2.345, 0.943, 7.647], [4.048, 4.259, 7.837], [5.022, 2.038, 5.742], [5.389, 7.277, 0.338], [7.755, 7.343, 1.509], [6.426, 5.675, 8.691], [9.933, 3.475, 10.2], [9.293, 2.733, 7.911], [5.1, 6.24, 6.504], [5.238, 2.564, 2.805], [6.246, 10.068, 7.858], [8.467, 0.463, 9.347], [0.427, 7.689, 10.374], [3.987, 9.96, 6.786], [2.326, 3.614, 5.552], [1.25, 7.243, 4.927], [5.758, 8.373, 5.201], [1.698, 5.844, 0.888], [10.744, 4.951, 5.432], [6.886, 9.483, 0.14], [0.679, 3.749, 7.563], [3.706, 4.759, 2.199], [7.538, 7.13, 6.864], [3.729, 5.926, 9.803], [3.192, 1.161, 1.914], [5.131, 4.356, 4.558], [5.685, 10.739, 4.255], [9.267, 0.336, 5.1], [4.697, 8.191, 8.718], [6.476, 4.042, 6.734], [9.783, 6.581, 3.64], [1.457, 10.031, 9.539], [7.223, 6.372, 4.533], [6.915, 1.861, 0.725], [3.058, 8.328, 10.713], [7.608, 1.249, 6.865], [1.298, 5.173, 3.299], [7.548, 4.373, 10.676], [1.649, 3.293, 1.46], [7.425, 2.861, 4.578], [4.03, 10.721, 9.309], [1.333, 9.36, 1.356], [5.736, 8.776, 2.471], [7.91, 9.182, 4.001], [8.263, 0.613, 2.556], [2.253, 1.624, 10.312], [5.072, 3.38, 10.714], [8.254, 7.616, 9.317], [0.489, 0.991, 1.449], [6.207, 4.967, 2.156], [0.018, 2.318, 5.36], [10.448, 10.07, 3.25]], "Si": [[6.319, 6.932, 5.721], [5.436, 5.014, 7.542], [0.91, 7.908, 6.42], [9.07, 4.307, 0.495], [5.067, 4.194, 2.961], [2.084, 4.742, 2.008], [1.899, 1.737, 1.13], [8.099, 1.669, 8.324], [7.904, 6.39, 8.318], [4.178, 7.421, 10.027], [10.19, 4.05, 8.598], [6.491, 8.249, 1.116], [0.784, 3.628, 5.904], [8.878, 10.499, 3.717], [0.353, 6.04, 4.285], [6.079, 3.273, 5.37], [6.225, 9.264, 3.928], [4.753, 9.705, 8.219], [0.517, 6.063, 10.638], [2.48, 0.454, 9.234], [6.622, 3.046, 10.428], [0.023, 10.247, 1.665], [2.564, 10.606, 6.385], [1.564, 8.841, 10.652]]}}, "run_times": ["melt and quench on the learned potential PET-MAD-S 1.6 (with VASP's single points, to correct its pressure), 6 runs (100 to 102 atoms): 2,893 to 5,932 s each on 4 vCPUs (AMD EPYC, Intel Xeon).", "r²SCAN+rVV10 relaxation in VASP, 6 runs (100 to 102 atoms): 327 to 558 s each on 16 vCPUs (AMD EPYC).", "r²SCAN response to a field in VASP, 4 runs (100 to 102 atoms): 674 to 1,552 s each on 16 vCPUs (AMD EPYC, Intel Xeon).", "r²SCAN response to a field in VASP (again, by damped steps, as the Born charges had missed their sum rule), 2 runs (100 to 102 atoms): 2,583 to 2,955 s each on 16 vCPUs (AMD EPYC).", "r²SCAN+rVV10 force constants in VASP, 4 runs (100 to 102 atoms): 456 to 730 s each on 16 vCPUs (AMD EPYC, Intel Xeon).", "r²SCAN+rVV10 elastic constants in VASP, 6 runs (100 to 102 atoms): 575 to 1,168 s each on 16 vCPUs (AMD EPYC, Intel Xeon).", "HSE06 levels in VASP, 4 runs (100 to 102 atoms): 77 to 214 s each on 16 vCPUs (AMD EPYC, Intel Xeon).", "r²SCAN optical spectrum in VASP, 4 runs (100 to 102 atoms): 287 to 624 s each on 16 vCPUs (AMD EPYC, Intel Xeon)."]}